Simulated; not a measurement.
{"formula": "Ti2Zn2Al7", "space_group": "C2/m", "property": "orbital make-up of the electronic states", "method": {"name": "r²SCAN, with Löwdin's projections of the states", "program": "our DFT code", "known_error": "In our tests on 61 crystals, our DFT code and VASP agreed within 0.05 eV on a centre and 1 point on a share nine times in ten, but another choice of orbitals often changes a share by 10 to 60% of itself, and typically moves a centre by 0.1 eV, or by 0.3 for an early metal's d and 0.7 for a metal's p."}, "notes": ["Our DFT code projects the states on free atoms' orbitals, made orthogonal by Löwdin's method, and our own script averages over energy, so counts and shares are approximate.", "A shell's centre is the mean energy of the middle 80% of its filled states, over all its element's atoms, and its marks are the means around their 10% and 90% points. Its count includes its share of the bonds, so a formally empty shell has one too.", "In our tests against measurement (in arXiv:1505.05245 and arXiv:2007.11150), r²SCAN put the d states of Zn and Cd 1.6 to 3.2 eV too high.", "Energies are from the Fermi level, and states are counted down to −17 eV. A shell may have gaps between its marks, so its centre is a mean and needn't be a level. Weight in a distant band can pull a mark far out, and the centre too.", "Densities of states are of both spins, and are converged to about 5%, except beside narrow peaks and in dips. Those at the Fermi level are averaged over about 0.1 eV, so beside a steep edge they take in its tail.", "The rest of the states lies in shells that aren't named, such as most elements' outer s, or in no orbital, as between the atoms. Most metals' empty p shells aren't projected on, so their neighbours' counts and shares take in part of that weight."], "values": {"filled_shells": {"Ti 3d": {"electrons_per_atom": 3.2, "centre_eV": -1.52, "lower_mark_eV": -4.3, "upper_mark_eV": -0.4}, "Zn 3d": {"electrons_per_atom": 9.9, "centre_eV": -7.87, "lower_mark_eV": -8.1, "upper_mark_eV": -7.6}, "Al 3p": {"electrons_per_atom": 2.3, "centre_eV": -3.65, "lower_mark_eV": -7.9, "upper_mark_eV": -0.9}}, "states_at_the_fermi_level_per_eV_per_atom": 0.32, "mean_states_per_eV_per_atom_in_ranges_from_the_fermi_level": {"−1.5 to 0 eV": 0.5, "−0.3 to 0 eV": 0.29, "0 to 0.3 eV": 0.33, "0 to 1.5 eV": 0.44}, "shares_at_the_fermi_level_percent": {"Ti 3d": 49, "Al 3p": 36, "Zn 3d": 1, "the rest": 15}, "states_at_the_fermi_level_per_eV_per_atom_of_its_element": {"Ti 3d": 0.85, "Zn 3d": 0.014, "Al 3p": 0.18}}, "structure": {"cell": {"a": 6.769, "b": 8.51, "c": 6.497, "beta": 107.57}, "sites": [["Ti", "4i", 0.4063, 0, 0.6803], ["Zn", "4g", 0, 0.2815, 0], ["Al", "2c", 0, 0, 0.5], ["Al", "4i", 0.1956, 0, 0.9776], ["Al", "8j", 0.1953, 0.2873, 0.6691]], "relaxed_in": "r²SCAN", "starting_structure": "a calculated one from the Alexandria database"}, "ground_state": {"method": "r²SCAN", "program": "our DFT code", "energy_above_hull_meV_per_atom": 101, "magnetic_order": "none"}, "notes_on_the_results": {"notes": ["Within 1.5 eV of the Fermi level the density of states, per eV and atom and averaged over about 0.1 eV, is highest (0.64) at +1.30 eV. Within 1.5 eV of the Fermi level it is lowest (0.29) at −0.15 eV."]}, "run_times": {"this_property": ["Our DFT code, r²SCAN single point with density of states (11 atoms, 294 k-points, 1,859-point k-mesh for the density of states): 21 s on 16 vCPUs (AMD EPYC)."]}}